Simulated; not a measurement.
{"formula": "K4Cu3Br10", "space_group": "I4/mmm", "property": "relaxed structure and formation energy", "method": {"name": "r²SCAN+rVV10", "program": "dft", "known_error": "On compounds with a large volume per atom in our tests, it missed measured formation enthalpies by 0.06 eV per atom and volumes by 1.7% on average. Its competing phases and elements may have used any of our builds. Put on one zero, their energies agreed within 0.13 meV per atom in nine of ten, but about one magnetic run in fifty ended in another state."}, "notes": ["A learned potential took the relaxation's first steps, and DFT finished it. No distortion of lower symmetry was looked for, except any that an order of spins or orbitals brings, so the crystal may be unstable against one.", "The hull is built from a list of measured and predicted phases of these elements, in the same method. Most of those were relaxed by a learned potential and then loosely by DFT, which in a few left the potential's cell as it was.", "In our tests the cohesive energies of 22 transition metals missed by 0.4 eV per atom on average, and a compound carries its elements' errors in proportion.", "The states at the Fermi level are averaged over about 0.1 eV.", "A label such as K1 counts that element's sites, in the structure's order.", "The formation energy is relative to bcc K, fcc Cu and solid Br₂.", "Our list of phases has no other structure of this formula, so none was compared.", "Without a U, r²SCAN+rVV10 can turn an insulating oxide or halide with moments into a metal.", "r²SCAN+rVV10 can give a metal moments that are too large, or that the real one lacks, and can choose the wrong order."], "caution": "Some of these results are doubtful; see the notes after them.", "structure": {"cell": {"a": 5.053, "c": 36.373}, "sites": [["K", "4e", 0, 0, 0.3003], ["K", "4e", 0, 0, 0.4315], ["Cu", "2a", 0, 0, 0], ["Cu", "4e", 0, 0, 0.1414], ["Br", "4c", 0, 0.5, 0], ["Br", "4e", 0, 0, 0.0695], ["Br", "4e", 0, 0, 0.2111], ["Br", "8g", 0, 0.5, 0.1376]], "relaxed_in": "r²SCAN+rVV10", "before_relaxation": {"source": "a calculated one from the Alexandria database", "space_group": "I4/mmm", "cell": {"a": 5.153, "c": 37.17}, "sites": [["K", "4e", 0, 0, 0.3002], ["K", "4e", 0, 0, 0.4318], ["Cu", "2a", 0, 0, 0], ["Cu", "4e", 0, 0, 0.141], ["Br", "4c", 0, 0.5, 0], ["Br", "4e", 0, 0, 0.0686], ["Br", "4e", 0, 0, 0.2101], ["Br", "8g", 0, 0.5, 0.137]]}}, "values": {"formation_energy_eV_per_atom": -1.134, "energy_above_hull_meV_per_atom": 23, "cohesive_energy_eV_per_atom": 2.95, "band_gap_eV": 0.0, "states_at_fermi_level_per_eV_per_atom": 0.29, "unenhanced_sommerfeld_coefficient_mJ_per_K2_per_mol_of_atoms": 0.69, "density_g_per_cm3": 4.1, "volume_Å3_per_atom": 27.31, "magnetic_order": "ferrimagnetic", "kind_of_order_is_decided_in_this_method": false, "net_moment_μB_per_formula_unit": 0.42, "dimensions_of_bonding": 3, "is_polar": false, "nearest_neighbours_Å": {"Cu–Br": 2.53, "K–Br": 3.24}, "neighbours": {"K1": "9 Br (1 at 3.24, 4 at 3.39 and 4 at 3.60 Å)", "K2": "12 Br (4 at 3.55, 4 at 3.56 and 4 at 3.57 Å) [KBr₁₂ cuboctahedron]", "Cu1 and Cu2": "6 Br at 2.53 to 2.62 Å [CuBr₆ octahedron, angles 87 to 93°]", "Br1, Br2 and Br4": "2 Cu at 2.53 to 2.62 Å (174 to 180° apart) and 4 K at 3.39 to 3.57 Å", "Br3": "1 Cu at 2.54 Å and 5 K (1 at 3.24 and 4 at 3.60 Å)"}, "lowest_mixture_of_other_formulas": [{"formula": "KCuBr3", "space_group": "P2_1/c", "share_of_atoms": 0.882, "formation_energy_eV_per_atom": -1.048, "structure_is_by_analogy": true}, {"formula": "KBr", "space_group": "Fm-3m", "share_of_atoms": 0.118, "formation_energy_eV_per_atom": -1.979, "structure_is_from": "the Materials Project"}], "energy_above_that_mixture_meV_per_atom": 23}, "notes_on_the_results": {"notes": ["Through its 6 Br, Cu1 shares corners with 6 Cu (Cu–Br–Cu 180°). Through its 6 Br, Cu2 shares corners with 5 Cu (Cu–Br–Cu 174 to 180°). That count leaves out K.", "The relaxed crystal is itself among the listed phases, one from Alexandria.", "The magnetic order is undecided, since the lowest states are too close to rank with confidence.", "Its electrons could fill whole bands, but these overlap the next by at least 1.67 eV."]}, "run_times": {"relaxation_and_ground_state": ["The learned potential PET-MAD, first guess at the structure, which DFT may not use (17 atoms): 11 s on 4 vCPUs (Intel Xeon).", "r²SCAN+rVV10 single point, 3 runs (17 atoms): from 18 s (81 k-points, light settings) to 25 s (49 k-points, spin-polarised, light settings) on 4 vCPUs (Intel Xeon), summing to 67 s.", "r²SCAN+rVV10 single point, 16 runs: from 6 s (17 atoms, 81 k-points, spin-polarised, light settings) to 70 s (34 atoms, 100 k-points, spin-polarised) on 16 vCPUs, summing to 4.5 min.", "r²SCAN+rVV10 relaxation (17 atoms, 81 k-points, spin-polarised, 7 steps): 21 s on 16 vCPUs (AMD EPYC).", "r²SCAN+rVV10 single point with band energies (17 atoms, 200 k-points, bands at 74 k-points, spin-polarised): 61 s on 16 vCPUs (Intel Xeon).", "Together these used 1.7 vCPU-hours."]}}